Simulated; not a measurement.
{"formula": "Ga7AlAs8", "space_group": "F-43m", "property": "effective masses", "method": {"name": "r²SCAN without spin–orbit coupling or phonons, as the bare bands' conductivity masses, averaged over each edge's carriers at 300 K", "program": "The DFT code and BoltzTraP2 26.3.1", "known_error": "In our tests against HSE06 with spin–orbit coupling, r²SCAN's mean masses were 8% off for the electrons of 12 semiconductors and 13% off for the holes of nine, which were mostly too light."}, "notes": ["The distance to the next band is the least at one k-point, among the states within 0.1 eV of the edge.", "Spin–orbit coupling splits a degenerate valence top, and in our tests on nine cubic crystals made the holes' density-of-states mass 1.8 times lighter.", "The calculated cell is nearly 8 copies of a smaller one. That folds the bands, so the next band can be the same one, brought from another wavevector."], "values": {"electron_mass_mₑ": 0.069, "electron_density_of_states_mass_mₑ": 0.065, "effective_density_of_conduction_states_at_300_K_per_cm3": 4.1e+17, "distance_to_the_next_conduction_band_eV": 0.23, "hole_mass_mₑ": 0.38, "hole_density_of_states_mass_mₑ": 1.3, "effective_density_of_valence_states_at_300_K_per_cm3": 3.9e+19, "distance_to_the_next_valence_band_eV": 0.0}, "structure": {"cell": {"a": 11.337}, "sites": [["Ga", "4a", 0, 0, 0], ["Ga", "24g", 0.0002, 0.25, 0.25], ["Al", "4b", 0.5, 0.5, 0.5], ["As", "16e", 0.3751, 0.3751, 0.3751], ["As", "16e", 0.875, 0.875, 0.875]], "relaxed_in": "r²SCAN", "starting_structure": "an ordered model of a disordered alloy, made by putting other elements into a structure from the Materials Project or the Crystallography Open Database and relaxing it with the learned potential PET-OMat"}, "ground_state": {"method": "r²SCAN", "program": "dft", "energy_above_hull_meV_per_atom": 1, "magnetic_order": "none"}, "notes_on_the_results": {"notes": ["Three bands meet at the valence top.", "The remaining notes are on the crystal's structure and ground state.", "At its size, the gap in r²SCAN is typically 20 to 40% too narrow, by our tests, and can be under half the real one."]}, "run_times": {"this_property": ["r²SCAN single point with band energies (16 atoms, 3×3×3 k-mesh, bands at 10 k-points): 16 s on 4 vCPUs (AMD EPYC).", "r²SCAN single point with band energies, 5 runs (16 atoms, 3×3×3 k-mesh): from 19 s (bands at 57 k-points) to 37 s (bands at 320 k-points) on 16 vCPUs (AMD EPYC), summing to 2.6 min.", "BoltzTraP2, band interpolation and Boltzmann transport (16 atoms, 7 bands, 353 irreducible k-points): 7 s on 4 vCPUs (AMD EPYC).", "Together these used 43 vCPU-minutes."]}}